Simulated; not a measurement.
{"material": "amorphous Sn₆₇Si₂₀Mg₁₃ oxide", "family": "amorphous oxide semiconductors", "design": {"base": "Sn", "second": "Si", "second_percent": 20, "third": "Mg", "third_percent": 13, "fourth": null, "fourth_percent": 0}, "nominal_atomic_percent": {"Mg": 4.53, "O": 65.16, "Si": 6.97, "Sn": 23.34}, "method": "One cell of this glass, which learned potentials quenched from the melt and DFT then relaxed. One cell's values scatter about the glass's. Springs kept the hot anions from pairing. So fast a quench leaves more disorder than a real glass has, and the composition may really crystallise or unmix. VASP then calculated the cells in r²SCAN+rVV10 at one k-point, without spin. A cell counts as relaxed if no force is over 0.15 eV/Å. A learned potential proposes how the ions follow a strain or a field, and directions in which it slides are pinned. That can leave one cell's modulus a fifth too high. The moduli are Voigt's averages, an upper bound. Neighbours are counted within 1.32 times the cation's usual distance to its three nearest anions, and their means are over the cations. The mean bond length averages each kind of bond's median. The formation energy is from the elements' crystals and molecules, whose runs had their own cutoff and k-meshes, with no correction. The electrons' responses are plain r²SCAN's. The spectrum is of independent electrons on a finer mesh, with the empty bands raised by HSE06's shift. Tauc's line is fitted where α is 30,000 to 200,000 per cm, and no gap is given where it ends well below the cells' lowest transitions. The index is at 633 nm, from ε∞ in a finite field, with that spectrum's dispersion.", "check_against_measurements": {"summary": "Against measurements on dense films and bulk glasses of oxides and oxynitrides, this method's mean error, and its root-mean-square error in a change, were: density 1% low and 5% (45 cases); Young's modulus 18% low and 21% (29 cases); index 1% high and 3% (34 cases); dielectric constant κ 3% low and 37% (76 cases); Tauc gap 13% low and 23% (31 cases, and 1 with no value). Over amorphous materials of all sorts, they were 1% high and 2% for 50 bond lengths, and 1% high and 13% for 53 coordination numbers. No formation energy or thermal conductivity was compared.", "properties": {"density": {"bar": "met", "least_change_taken_as_resolved": "12%"}, "Young's modulus": {"bar": "missed, with an error in a change of 21% (23% among films), against a bar of 11% and 64% for predicting no change", "least_change_taken_as_resolved": "26%"}, "refractive index": {"bar": "missed, with an error in a change of 4.1% among films, against a bar of 3.5% and 19% for predicting no change", "least_change_taken_as_resolved": "7%"}, "dielectric constant κ": {"bar": "missed, with an error in a change of 37% (45% among films), against a bar of 15% and 90% for predicting no change", "least_change_taken_as_resolved": "57%"}, "mean bond length": {"bar": "missed, with an error in a change of 2.7% among films, against a bar of 2% and 22% for predicting no change", "least_change_taken_as_resolved": "4%"}, "mean coordination number": {"bar": "missed, with an error in a change of 13% (15% among films), against a bar of 10% and 69% for predicting no change", "least_change_taken_as_resolved": "17%"}}}, "atoms_in_the_cell": {"Mg": 4, "O": 64, "Si": 7, "Sn": 23}, "density_g_per_cm3": 5.353, "youngs_modulus_gpa": 118.6, "mean_coordination": 5.353, "mean_bond_length_angstrom": 2.008, "formation_energy_ev_per_atom": -2.057, "static_dielectric_constant": 11.187, "refractive_index": 1.913, "bulk_modulus_gpa": 97.616, "shear_modulus_gpa": 45.703, "electronic_dielectric_constant": 3.515, "hse06_gap_between_levels_at_gamma_ev": 2.774, "failures": [], "structure_from_the_learned_potential": {"cubic_cell_side_angstrom": 10.81, "positions_angstrom": {"Mg": [[3.483, 1.079, 5.278], [0.379, 0.363, 0.064], [1.268, 5.873, 3.339], [8.46, 10.341, 5.047]], "O": [[7.655, 10.715, 3.296], [4.44, 7.966, 7.098], [1.645, 0.978, 6.546], [6.744, 2.151, 2.033], [4.747, 0.225, 9.294], [0.828, 3.458, 7.901], [6.087, 6.372, 3.775], [0.41, 6.552, 5.27], [9.003, 1.194, 6.093], [5.349, 4.357, 2.079], [9.629, 1.985, 3.552], [10.335, 3.459, 5.388], [6.355, 8.911, 4.464], [7.424, 4.582, 9.875], [2.73, 8.929, 5.212], [9.724, 5.498, 7.131], [1.421, 8.078, 3.127], [4.899, 0.694, 3.889], [10.14, 4.715, 9.756], [7.174, 3.63, 4.295], [2.356, 9.194, 0.393], [10.171, 9.296, 10.29], [7.841, 9.664, 6.795], [4.084, 8.578, 2.852], [6.315, 6.797, 8.901], [2.127, 0.878, 1.172], [9.583, 8.008, 1.808], [9.104, 2.81, 8.212], [7.141, 9.261, 9.763], [8.615, 5.798, 4.379], [2.221, 9.472, 7.676], [10.765, 2.389, 10.322], [7.31, 4.727, 7.347], [6.721, 2.158, 7.178], [8.3, 0.605, 0.272], [2.903, 6.978, 9.158], [5.198, 10.654, 1.026], [7.384, 7.092, 6.224], [9.069, 8.364, 4.265], [4.757, 7.082, 0.515], [3.317, 6.519, 4.114], [10.551, 10.576, 7.905], [10.394, 10.809, 1.879], [4.392, 3.021, 5.112], [8.73, 7.095, 10.336], [8.817, 3.404, 1.552], [7.99, 0.578, 8.64], [2.589, 5.47, 6.969], [4.491, 4.282, 8.801], [6.188, 2.447, 10.298], [2.699, 5.988, 1.725], [3.597, 2.644, 2.396], [5.064, 5.552, 6.259], [7.266, 6.022, 1.372], [9.372, 7.776, 7.916], [6.802, 8.531, 1.799], [10.397, 5.196, 2.507], [1.032, 3.091, 2.011], [1.824, 1.382, 3.909], [0.531, 6.91, 0.186], [10.51, 10.338, 4.773], [4.536, 10.332, 6.4], [1.79, 0.51, 9.379], [1.751, 4.346, 4.629]], "Si": [[1.324, 0.025, 7.894], [3.412, 9.202, 6.664], [2.903, 8.121, 3.847], [10.459, 3.261, 8.962], [2.156, 1.994, 2.386], [10.038, 7.845, 0.211], [8.249, 1.662, 7.434]], "Sn": [[5.733, 9.982, 2.888], [9.233, 3.94, 3.71], [6.848, 5.27, 5.443], [10.615, 9.278, 3.099], [6.661, 7.554, 10.774], [4.657, 6.239, 2.337], [6.92, 3.892, 0.881], [8.605, 1.118, 2.088], [4.327, 6.13, 8.173], [8.418, 5.919, 8.644], [10.616, 4.057, 0.831], [9.461, 7.195, 5.944], [6.233, 3.483, 8.565], [0.699, 4.825, 6.417], [6.168, 8.781, 6.382], [2.536, 7.274, 0.202], [3.39, 10.783, 10.692], [8.931, 9.603, 8.637], [6.51, 0.396, 10.253], [7.816, 7.25, 2.984], [0.121, 1.466, 5.139], [3.495, 4.78, 5.353], [5.336, 2.605, 3.353]]}}, "structure_relaxed_by_dft": {"cubic_cell_side_angstrom": 10.789, "positions_angstrom": {"Mg": [[3.495, 1.068, 5.279], [0.379, 0.371, 0.051], [1.261, 5.851, 3.34], [8.406, 10.298, 5.021]], "O": [[7.678, 10.681, 3.245], [4.416, 7.967, 7.129], [1.648, 0.971, 6.525], [6.75, 2.155, 2.033], [4.732, 0.2, 9.261], [0.807, 3.403, 7.877], [6.096, 6.407, 3.77], [0.419, 6.535, 5.259], [8.961, 1.179, 6.051], [5.348, 4.37, 2.094], [9.652, 1.992, 3.511], [10.288, 3.451, 5.395], [6.38, 8.975, 4.512], [7.392, 4.579, 9.853], [2.709, 8.887, 5.229], [9.692, 5.493, 7.108], [1.424, 8.074, 3.113], [4.914, 0.694, 3.891], [10.1, 4.698, 9.714], [7.16, 3.627, 4.287], [2.374, 9.173, 0.376], [10.171, 9.273, 10.262], [7.836, 9.643, 6.796], [4.11, 8.534, 2.887], [6.295, 6.788, 8.875], [2.118, 0.882, 1.175], [9.578, 7.988, 1.791], [9.049, 2.803, 8.184], [7.124, 9.237, 9.742], [8.609, 5.786, 4.377], [2.166, 9.443, 7.681], [10.715, 2.376, 10.315], [7.275, 4.722, 7.322], [6.675, 2.16, 7.121], [8.289, 0.583, 0.25], [2.868, 6.889, 9.144], [5.191, 10.625, 1.028], [7.376, 7.09, 6.222], [9.056, 8.341, 4.248], [4.76, 7.069, 0.517], [3.295, 6.488, 4.115], [10.511, 10.636, 7.931], [10.392, 10.783, 1.861], [4.39, 3.012, 5.119], [8.714, 7.082, 10.296], [8.816, 3.4, 1.517], [7.926, 0.581, 8.601], [2.569, 5.416, 6.978], [4.479, 4.248, 8.76], [6.163, 2.437, 10.281], [2.695, 5.972, 1.723], [3.614, 2.627, 2.389], [5.035, 5.572, 6.222], [7.302, 5.984, 1.361], [9.381, 7.78, 7.9], [6.801, 8.493, 1.807], [10.361, 5.2, 2.508], [1.066, 3.139, 1.984], [1.813, 1.392, 3.899], [0.534, 6.862, 0.177], [10.487, 10.312, 4.765], [4.488, 10.335, 6.411], [1.805, 0.539, 9.365], [1.728, 4.314, 4.621]], "Si": [[1.317, 0.051, 7.888], [3.378, 9.193, 6.682], [2.893, 8.096, 3.857], [10.413, 3.225, 8.942], [2.154, 2.007, 2.38], [10.027, 7.817, 0.195], [8.201, 1.655, 7.388]], "Sn": [[5.747, 9.958, 2.889], [9.213, 3.928, 3.706], [6.829, 5.28, 5.428], [10.587, 9.263, 3.088], [6.658, 7.533, 10.752], [4.646, 6.252, 2.35], [6.912, 3.884, 0.883], [8.615, 1.126, 2.053], [4.322, 6.103, 8.152], [8.393, 5.9, 8.618], [10.606, 4.084, 0.817], [9.455, 7.197, 5.938], [6.228, 3.461, 8.54], [0.684, 4.802, 6.418], [6.151, 8.764, 6.415], [2.534, 7.251, 0.2], [3.382, 10.786, 10.675], [8.913, 9.603, 8.629], [6.491, 0.392, 10.225], [7.852, 7.204, 2.952], [0.114, 1.462, 5.133], [3.469, 4.756, 5.348], [5.341, 2.602, 3.357]]}}, "run_times": ["melt and quench on the learned potential PET-MAD-S 1.6 (with VASP's single points, to correct its pressure), 6 runs (98 to 103 atoms): 1,680 to 4,875 s each on 16 vCPUs (AMD EPYC, Intel Xeon).", "r²SCAN+rVV10 relaxation in VASP, 6 runs (98 to 103 atoms): 300 to 751 s each on 16 vCPUs (AMD EPYC, Intel Xeon).", "r²SCAN response to a field in VASP, 4 runs (98 to 101 atoms): 1,295 to 2,296 s each on 16 vCPUs (AMD EPYC, Intel Xeon).", "r²SCAN+rVV10 force constants in VASP, 4 runs (98 to 101 atoms): 768 to 852 s each on 16 vCPUs (AMD EPYC).", "r²SCAN+rVV10 elastic constants in VASP, 6 runs (98 to 103 atoms): 852 to 1,783 s each on 16 vCPUs (AMD EPYC, Intel Xeon).", "HSE06 levels in VASP, 4 runs (98 to 101 atoms): 150 to 380 s each on 16 vCPUs (AMD EPYC, Intel Xeon).", "r²SCAN optical spectrum in VASP, 4 runs (98 to 101 atoms): 1,313 to 1,948 s each on 16 vCPUs (AMD EPYC, Intel Xeon).", "r²SCAN response to a field in VASP (again, by damped steps, as the Born charges had missed their sum rule) (101 atoms): 5,151 s on 16 vCPUs (AMD EPYC)."]}